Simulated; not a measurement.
{"formula": "Au", "space_group": "Fm-3m", "property": "a first look at the mean thermal expansion and, from orthorhombic up, each axis's", "method": {"name": "quasi-harmonic phonons in a learned potential, starting from the crystal as relaxed in r²SCAN", "program": "the learned potential PET-OMat", "settings": {"potential": "PET-OMat"}, "run_in": "PET-OMat", "by_quantity": ["bulk modulus: PET-OMat, Reuss's bound at 300 K, on a structure that the potential relaxed and DFT didn't", "Grüneisen parameter, linear thermal expansion: PET-OMat, quasi-harmonic to first order, on a structure that the potential relaxed and DFT didn't, at 300 K", "heat capacity: PET-OMat, quasi-harmonic to first order, at constant pressure, on a structure that the potential relaxed and DFT didn't, at 300 K"], "in_general": "The potential, not DFT, relaxes the crystal, whose phonons are calculated with it pulled and pushed. Grüneisen's relation gives the expansion, at the volume of 0 K. A potential's phonons can change erratically with strain. Which axis expands most is often wrong. The potential gives the forces and stresses. Our own scripts relax the crystal and take its compliance and force constants by finite differences, phonopy interpolates those, and the scripts sum over the modes.", "caveats": ["This first-order formula was chosen here over the full quasi-harmonic one because it matched measured expansions better, and this crystal may have been among those compared."]}, "notes": ["Thermal expansion, quasi-harmonic to first order, in the learned potential PET-OMat, which learned PBE. The potential itself relaxed the crystal, to 17.95 Å³ per atom, and every value here is for that structure, which DFT didn't relax. The phonons are on a dense mesh, with the crystal pulled and pushed a little. It leaves out electrons, spins, defects, melting and other changes of phase, and any anharmonicity beyond the modes' shift with strain."], "values": {"mean_linear_thermal_expansion_at_300_K_by_a_learned_potential_in_10⁻⁶/K": 25.0, "mean_linear_thermal_expansion_from_300_to_1000_K_by_a_learned_potential_in_10⁻⁶/K": null, "mean_Grüneisen_parameter_at_300_K_by_a_learned_potential": 4.25, "thermal_pressure_coefficient_at_300_K_by_a_learned_potential_in_MPa/K": 9.66, "Reuss_bulk_modulus_at_300_K_by_a_learned_potential_in_GPa": "115.6 (and 131.3 at 0 K without vibrations)", "heat_capacity_at_constant_pressure_at_300_K_by_a_learned_potential_in_J/(K·mol_of_atoms)": 27.0, "thermal_expansion_along_a_at_300_K_by_a_learned_potential_in_10⁻⁶/K": 25.0, "thermal_expansion_along_b_at_300_K_by_a_learned_potential_in_10⁻⁶/K": 25.0, "thermal_expansion_along_c_at_300_K_by_a_learned_potential_in_10⁻⁶/K": 25.0}, "structure": {"cell": {"a": 4.124}, "sites": [["Au", "4a", 0, 0, 0]], "relaxed_in": "r²SCAN", "starting_structure": "a measured one from the Crystallography Open Database"}, "notes_on_the_results": {"notes": ["At 300 K the mean linear coefficient is 25.0 × 10⁻⁶/K. The mean coefficient is 23.0 at 100 K, 24.7 at 200 K, 25.1 at 400 K, 25.2 at 500 K and 25.2 at 700 K. By 1000 K its mean length has changed by over 1.7%, beyond which this first-order theory isn't trusted. At face value, and if the crystal stays solid, it gives an average of 25.2 from 300 to 1000 K, which isn't counted as a result. The modes and the stiffness are kept as at 0 K, so a real crystal's coefficient usually rises further when hot.", "At 300 K the coefficient is the mean Grüneisen parameter, 4.25, times the heat capacity, 2.27 J/(K cm³), over three times the bulk modulus, 128.8 GPa by Reuss's bound, all at the volume that zero-point motion gives at 0 K. The first two multiply to the thermal pressure coefficient, by which the pressure rises at fixed volume: 9.66 MPa/K.", "The lowest third of the modes, at 41 cm⁻¹ on average, have a Grüneisen parameter of 5.25, and add 10.4 × 10⁻⁶/K to the mean coefficient. For the middle third (69 cm⁻¹) those are 4.20 and 8.3, and for the highest (115 cm⁻¹) 3.29 and 6.4.", "Zero-point motion changes the static crystal's volume by +0.37%, and warming to 300 K by a further +1.95%. That takes the bulk modulus from the static crystal's 131.3 GPa to 115.6. The heat capacity at 300 K is 24.6 J/(K·mol of atoms) at constant volume, and 27.0 at constant pressure."]}, "run_times": {"this_calculation": ["The learned potential PET-OMat, relaxation (1 atom): 8 s on 4 vCPUs (AMD EPYC).", "The learned potential PET-OMat, relaxation, and quasi-harmonic phonons in supercells (1-atom unit cell): 23 s on 4 vCPUs (AMD EPYC).", "Together these used 2.1 vCPU-minutes."]}}